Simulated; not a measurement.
{"formula": "ThCu5In", "space_group": "Pnma", "property": "plasma frequency and Fermi velocity", "method": {"name": "r²SCAN", "program": "The DFT code and BoltzTraP2 26.3.1", "known_error": "In our tests on 28 metals, its plasma frequencies missed the measured ones by 13% in the median and were mostly too high, most of all in the magnets Fe and FeSn, at 1.7 and 2.6 times the measured."}, "notes": ["BoltzTraP2 interpolated the bands from 570 irreducible k-points. The sums over the Fermi surface are at 300 K, without spin–orbit coupling. The plasma frequency is Drude's, unscreened. All electrons are taken to have one mean free path λ, which isn't calculated. Correlations that make electrons heavier are left out."], "structure": {"cell": {"a": 8.272, "b": 5.05, "c": 10.575}, "sites": [["Th", "4c", 0.2472, 0.25, 0.0597], ["Cu", "4c", 0.0839, 0.25, 0.5165], ["Cu", "4c", 0.1801, 0.25, 0.7451], ["Cu", "4c", 0.4379, 0.25, 0.6076], ["Cu", "8d", 0.0685, 0.0005, 0.3128], ["In", "4c", 0.3608, 0.25, 0.3618]], "relaxed_in": "r²SCAN", "starting_structure": "a calculated one from the Materials Project"}, "values": {"plasma_frequency_eV": 2.62, "rms_fermi_velocity_1e5_m_per_s": 3.35, "resistivity_times_mean_free_path_1e-16_ohm_m2": 26.8, "lowest_plasma_frequency_eV": 2.34, "highest_plasma_frequency_eV": 3.08, "resistivity_times_mean_free_path_along_best_axis_1e-16_ohm_m2": 21.1, "resistivity_times_mean_free_path_along_worst_axis_1e-16_ohm_m2": 32.6}, "ground_state": {"method": "r²SCAN", "program": "dft", "energy_above_hull_meV_per_atom": 0, "magnetic_order": "none"}, "notes_on_the_results": {"notes": ["The plasma frequency is 3.08 eV along b, 2.38 along c and 2.34 along a, with a root mean square of 2.62. On their own k-mesh, these sums have 0.37 states per eV and atom at the Fermi level.", "The resistivity times λ is 21.1 × 10⁻¹⁶ Ω m² along b, 29.4 along c and 32.6 along a, with a harmonic mean of 26.8."]}, "run_times": {"this_property": ["r²SCAN single point with band energies, 8 runs (28 atoms, 108 k-points): from 48 s (bands at 285 k-points) to 3.4 min (bands at 224 k-points) on 16 vCPUs, summing to 16 min.", "BoltzTraP2, band interpolation and Boltzmann transport, 4 runs (28 atoms, 10 bands): from 2 s (224 irreducible k-points) to 4 s (570 irreducible k-points) on 4 vCPUs (AMD EPYC), summing to 12 s.", "Together these used 4.2 vCPU-hours."]}}